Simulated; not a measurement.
{"formula": "CaCr2O(PO4)2", "space_group": "Pnma", "property": "orbital make-up of the electronic states", "method": {"name": "r²SCAN+U (U = 1 eV on Cr), with Löwdin's projections of the states", "program": "our DFT code", "known_error": "In our tests on eleven compounds of Cr to Ni, VASP's U, which acts on other orbitals than our DFT code's, gave the d states 1 to 9 points more of the valence edge, in one made the lowest empty state another band's, and moved the d states' centre up by up to 0.4 eV and the anion's p down by up to 0.6 in the five where those were compared, while another choice of orbitals often changes a share by 10 to 60% of itself."}, "notes": ["Our DFT code projects the states on free atoms' orbitals, made orthogonal by Löwdin's method, and our own script averages over energy, so counts and shares are approximate.", "A shell's centre is the mean energy of the middle 80% of its filled states, over all its element's atoms, and its marks are the means around their 10% and 90% points. Its count includes its share of the bonds, so a formally empty shell has one too.", "What a shell has below the lowest energy that is counted, as in the 2s bands of N, O and F, is left out, so its count can be short.", "Energies are from the valence-band top, and states are counted down to −12 eV. A shell may have gaps between its marks, so its centre is a mean and needn't be a level. Weight in a distant band can pull a mark far out, and the centre too.", "The U lowers the filled states of the shell that it acts on and raises the empty ones, so these figures depend on its size.", "The shares of the highest filled and the lowest empty state are means over any states that are degenerate with them. Those within 0.3 eV can differ, since a flatter band nearby can outweigh that state.", "The rest of the states lies in shells that aren't named, such as most elements' outer s, or in no orbital, as between the atoms. Most metals' empty p shells aren't projected on, so their neighbours' counts and shares take in part of that weight.", "The empty d shell of Ca is projected on for the shares, and not for the counts.", "The d shell of Ca is wide enough to take in part of the neighbours' states, so its weight in the filled states can be too high.", "The remaining notes are on the crystal's structure and ground state.", "In our tests on oxides, the gap in r²SCAN with a U missed measured ones by 0.5 eV on average, and was about as often too wide as too narrow.", "r²SCAN+U can choose the wrong magnetic order, or give one to a crystal that really has none."], "caution": "The crystal's structure or ground state is in some doubt; see the notes after the results.", "values": {"filled_shells": {"Cr 3d": {"electrons_per_atom": 4.0, "centre_eV": -2.79, "lower_mark_eV": -6.3, "upper_mark_eV": -0.8}, "P 3p": {"electrons_per_atom": 1.0, "centre_eV": -6.78, "lower_mark_eV": -7.7, "upper_mark_eV": -3.8}, "O 2p": {"electrons_per_atom": 5.1, "centre_eV": -4.4, "lower_mark_eV": -7.7, "upper_mark_eV": -2.0}}, "shares_within_0.3_eV_of_the_valence_band_top_percent": {"O 2p": 49, "Cr 3d": 45, "Ca 3d": 1, "the rest": 5}, "shares_within_0.3_eV_of_the_conduction_band_bottom_percent": {"Cr 3d": 73, "O 2p": 13, "P 3p": 1, "the rest": 13}, "shares_of_the_highest_filled_state_percent": {"O 2p": 49, "Cr 3d": 45, "Ca 3d": 1, "the rest": 5}, "shares_of_the_lowest_empty_state_percent": {"Cr 3d": 75, "O 2p": 9, "the rest": 15}, "other_spins_edge_below_the_valence_band_top_eV": 1.55, "other_spins_edge_above_the_conduction_band_bottom_eV": 0.84, "top_and_bottom_have_opposite_spins": false}, "structure": {"cell": {"a": 14.172, "b": 6.358, "c": 7.235}, "sites": [["Ca", "4c", 0.218, 0.25, 0.1098], ["Cr", "4a", 0, 0, 0], ["Cr", "4c", 0.1231, 0.25, 0.648], ["P", "4c", 0.3109, 0.25, 0.6103], ["P", "4c", 0.4324, 0.25, 0.135], ["O", "4c", 0.0058, 0.25, 0.5127], ["O", "4c", 0.0578, 0.25, 0.8763], ["O", "4c", 0.2375, 0.25, 0.4522], ["O", "4c", 0.2477, 0.25, 0.7845], ["O", "4c", 0.4813, 0.25, 0.3291], ["O", "8d", 0.1271, 0.5522, 0.1089], ["O", "8d", 0.1346, 0.5603, 0.6286]], "relaxed_in": "r²SCAN+U (U = 1 eV on Cr)", "starting_structure": "a calculated one from the Materials Project"}, "ground_state": {"method": "r²SCAN+U", "program": "our DFT code", "energy_above_hull_meV_per_atom": 0, "magnetic_order": "ferromagnetic", "kind_of_order_is_decided_in_this_method": false}, "notes_on_the_results": {"notes": ["The remaining notes are on the crystal's structure and ground state.", "The magnetic order is undecided, since the lowest states are too close to rank with confidence."]}, "run_times": {"this_property": ["Our DFT code, r²SCAN+U single point with density of states, 2 runs (56 atoms, 48 k-points, 288-point k-mesh for the density of states, spin-polarised): 6.0 to 6.6 min each on 16 vCPUs (AMD EPYC).", "Of these, the runs added for the analysis of the shells (methods run: r²SCAN+U) used 97 vCPU-minutes.", "Of these, the runs added for the analysis of the band edges (methods run: r²SCAN+U) used 1.8 vCPU-hours.", "A calculation may also rest on runs that weren't added for it."]}}